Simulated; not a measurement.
{"formula": "MnFeRu4Ga2", "space_group": "P4/mmm", "property": "Mössbauer parameters", "of": {"nucleus": "99Ru"}, "method": {"name": "r²SCAN", "program": "dft", "known_error": "In our tests its isomer shifts missed 11 measured ones by 0.06 mm/s on average, of a range of 1.9."}, "notes": ["The parameters are for atoms at rest. Velocities are for the γ ray of 89.4 keV. The coupling is eQVzz, for the excited level's tabulated quadrupole moment Q of +231 mb (Stone, IAEA, INDC(NDS)-0833, 2021).", "The hyperfine field rests on the calculated magnetic order, leaves out its orbital and dipolar parts, which can be as large, and isn't given as a value. In our tests on two oxides, with parallel spins, it was 0.9 and 2.9 times the measured one.", "The isomer shift is against Ru metal, from the density at the nucleus by a straight line that is fitted to the measured shifts of 11 sites. Four of those are complex ions, which we calculated in salts of our own choice. We haven't compared this nucleus's calculated couplings with measured ones.", "The gradients are those of the magnetic state, whose order, uneven filling of the orbitals or slight distortion can give a site a gradient or an asymmetry that the structure's symmetry forbids.", "A range runs over a site's atoms, which the magnetic state makes differ.", "The remaining notes are on the crystal's structure and ground state.", "r²SCAN puts the magnetic metals Cr, Fe and Co too low in energy beside many of their compounds, so one that has been made can seem unstable, most of all where that element is among its competing phases.", "r²SCAN can give a metal moments that are too large, or that the real one lacks, and can choose the wrong order."], "values": {"sites": {"Ru": {"isomer_shift_mm_per_s": -0.38, "quadrupole_coupling_mm_per_s": -0.02, "Vzz_1e21_V_per_m2": {"from": -0.33, "to": -0.28}, "asymmetry": {"from": 0.58, "to": 0.68}, "contact_hyperfine_field_T": null}}}, "structure": {"cell": {"a": 4.213, "c": 5.953}, "sites": [["Mn", "1a", 0, 0, 0], ["Fe", "1d", 0.5, 0.5, 0.5], ["Ru", "4i", 0, 0.5, 0.2503], ["Ga", "1b", 0, 0, 0.5], ["Ga", "1c", 0.5, 0.5, 0]], "relaxed_in": "r²SCAN", "starting_structure": "a calculated one from the Open Quantum Materials Database"}, "ground_state": {"method": "r²SCAN", "program": "dft", "energy_above_hull_meV_per_atom": 1, "magnetic_order": "antiferromagnetic"}, "notes_on_the_results": {"notes": ["At Ru the calculation gives a contact hyperfine field of size 3.7 to 9.5 T.", "By Löwdin's projections, Ru's d orbitals hold 7.47 electrons, and dxy + dx²−y² − (dxz + dyz)/2 − dz² is −0.01, with z along the axis of Vzz. These counts move charge from anions to cations, so they compare only between sites with like neighbours, and to about 0.03 electron. A positive imbalance makes Vzz more positive, but uneven p orbitals, which aren't counted, often outweigh it."]}, "run_times": {"this_property": ["r²SCAN single point with electric field gradients, 2 runs (16 atoms, spin-polarised): 56 s (420 k-points) and 1.8 min (864 k-points) on 16 vCPUs (AMD EPYC).", "r²SCAN single point (16 atoms, 432 k-points, spin-polarised): 74 s on 16 vCPUs (AMD EPYC).", "Together these used 63 vCPU-minutes."]}}